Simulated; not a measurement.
{"formula": "CrPaGe2O8", "space_group": "I-4m2", "property": "refractive index and optical absorption", "method": {"name": "r²SCAN+U by independent particles, moved to HSE06's gap, without excitons, local fields, phonons or spin–orbit coupling", "program": "dft", "known_error": "We have no test on magnets, and in our tests on 54 other crystals with direct gaps over 1.2 eV, it missed the refractive index measured below the gap by 3% on average."}, "notes": ["In a magnet one shift for all transitions is crude, and those within an ion's own shell, which colour many such crystals, are missing. If p, d or f levels of Pa form a band edge, spin–orbit coupling mixes them, which can brighten a weak or forbidden transition, though not one that parity forbids, and can shrink the spread between polarisations. r²SCAN+U misplaces the f levels of Pa, so the transitions from or to them are unreliable.", "The onsets share the error of HSE06's gap. In our tests on 44 magnetic insulators of 3d metals, HSE06 missed the measured gap, mostly an edge of absorption, by 0.7 eV on average, and was usually too wide.", "The remaining notes are on the crystal's structure and ground state.", "Few compounds of Pa have been made, so a missing competing phase is likelier than usual.", "In our tests on oxides, the gap in r²SCAN with a U missed measured ones by 0.5 eV on average, and was about as often too wide as too narrow.", "r²SCAN+U can choose the wrong magnetic order, or give one to a crystal that really has none."], "values": {"refractive_index_at_long_wavelengths": 2.06, "electronic_permittivity": 4.24, "refractive_index_at_589_nm": 2.13, "refractive_index_at_589_nm_by_polarisation": {"across c": 2.14, "along c": 2.11}, "birefringence_at_long_wavelengths": 0.004, "birefringence_at_589_nm": 0.021, "abbe_number": 17, "onset_of_direct_absorption_at_1_per_μm_eV": 3.14, "onset_above_band_gap_eV": 0.05, "onset_of_direct_absorption_at_10_per_μm_eV": 3.22, "direct_absorption_at_589_nm_per_μm": 0, "efficiency_of_an_ideal_solar_cell_0.5_μm_thick_by_direct_absorption_percent": 3.0}, "structure": {"cell": {"a": 6.725, "c": 6.438}, "sites": [["Cr", "2a", 0, 0, 0], ["Pa", "2c", 0, 0.5, 0.25], ["Ge", "2b", 0, 0, 0.5], ["Ge", "2d", 0, 0.5, 0.75], ["O", "8i", 0.1849, 0, 0.6865], ["O", "8i", 0.3059, 0, 0.063]], "relaxed_in": "r²SCAN+U (U = 1 eV on Cr)", "starting_structure": "a calculated one from the Alexandria database"}, "ground_state": {"method": "r²SCAN+U", "program": "dft", "energy_above_hull_meV_per_atom": 216, "magnetic_order": "antiferromagnetic"}, "notes_on_the_results": {"notes": ["Every transition is moved up by 1.34 eV, which makes the least direct gap 3.14 eV, as in HSE06. The band gap in HSE06 is 3.10 eV, and without phonons nothing is absorbed between the two.", "The transition across r²SCAN+U's least direct gap is weak: its Kane energy 2|p|²/m is 0.28 eV, as a mean over polarisations (0.41 across c and 0.00 along c). That is summed over the 2 transitions within about 0.03 eV of the lowest. No transition at that point up to 3.0 eV higher has a mean Kane energy of 1 eV. But absorption is strong just above that gap, so the transition across the least direct gap doesn't describe the edge.", "Some polarisation reaches 1 per μm at 3.14 eV, and at 3.89 eV all of them do, a spread of 0.75 eV. By axis, it is first reached at 3.14 eV across c and 3.89 eV along c.", "Up to 10 eV, the mean ε₂, smoothed by 0.1 eV, has peaks of 1.4 at 3.3 eV and 5.0 at 6.4 eV.", "Sunlight (AM1.5G) offers 1.4 mA/cm² above the band gap of 3.10 eV, of which a film 500 nm thick on a mirror, with no reflection at its front, absorbs 1.2. With only the radiative loss of a perfect absorber with that gap, a film's efficiency would be 3.0%."]}, "run_times": {"this_property": ["HSE06 single point with band energies (24 atoms, 36 k-points, bands at 4 k-points, spin-polarised): 5.7 min on 16 vCPUs (Intel Xeon).", "r²SCAN+U single point with independent-particle optics, 2 runs (24 atoms, 128 k-points, spin-polarised): 38 s (1 k-point for the optics, 68 empty bands) and 4.6 min (100 empty bands, k·p interpolation between the k-points) on 16 vCPUs.", "Together these used 2.9 vCPU-hours."]}}